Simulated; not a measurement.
{"formula": "CuGa(SO4)2", "space_group": "C2/m", "property": "band gap under pressure", "method": {"name": "r²SCAN, from cells of slightly less and more volume with the shape and atoms relaxed, at 0 K", "program": "dft", "known_error": "In our tests of r²SCAN on nine mostly stiff crystals without moments, the gap's dE/d ln V was on average 1.0 eV from the measured one and its dE/dP 7 meV per GPa, though a soft crystal's error per GPa can be many times that."}, "notes": ["The remaining notes are on the crystal's structure and ground state.", "r²SCAN binds monovalent Cu in oxides too weakly against divalent Cu and the metal, by about 0.1 eV for each Cu atom in our test against measurement. So it makes Cu₂O unstable against CuO and Cu, though the real one is stable.", "r²SCAN puts Cu's and Ag's filled d levels too high, so such a compound's gap is typically 0.8 to 1.5 eV too narrow, and can close."], "caution": "Some of these results are doubtful; see the notes after them.", "values": {"gap_slope_with_pressure_meV_per_GPa": -219, "gap_slope_with_log_volume_eV": 4.92, "least_direct_gap_slope_with_log_volume_eV": 4.41, "hydrostatic_bulk_modulus_GPa": 22.4}, "structure": {"cell": {"a": 8.051, "b": 5.131, "c": 7.43, "beta": 99.29}, "sites": [["Cu", "2a", 0, 0, 0], ["Ga", "2c", 0, 0, 0.5], ["S", "4i", 0.3256, 0, 0.2922], ["O", "4i", 0.2254, 0, 0.1109], ["O", "4i", 0.226, 0, 0.4422], ["O", "8j", 0.064, 0.2655, 0.6899]], "relaxed_in": "r²SCAN", "starting_structure": "a calculated one, made by putting other elements into a structure from the Materials Project or the Crystallography Open Database and relaxing it with the learned potential PET-OMat"}, "ground_state": {"method": "r²SCAN", "program": "dft", "energy_above_hull_meV_per_atom": 41, "band_gap_eV": 2.16, "magnetic_order": "none"}, "notes_on_the_results": {"notes": ["With 2% less and more volume (steps of 0.02 in ln V), and the shape and atoms relaxed, the pressure changes by +0.48 and −0.42 GPa, which is a bulk modulus of 22.4 GPa. Each 1% of volume changes a by 0.28%, b by 0.01% and c by 0.81%, and the angles too.", "The r²SCAN gap changes by −103 meV when squeezed and by +93 meV when stretched, so dE/d ln V is 4.92 eV and dE/dP is −219.4 meV per GPa.", "The least direct gap changes by −93 meV when squeezed and by +83 meV when stretched, so its dE/d ln V is 4.41 eV and its dE/dP is −196.4 meV per GPa.", "Its elastic constants didn't settle whether the structure is mechanically stable, and these results are for it with its symmetry kept."]}, "run_times": {"this_property": ["r²SCAN relaxation in a fixed cell, 7 runs (12 atoms, 256 k-points): from 9 s (2 steps) to 21 s (6 steps) on 16 vCPUs, summing to 1.8 min.", "r²SCAN single point with band energies, 3 runs (12 atoms, 64 k-points): from 11 s (bands at 44 k-points) to 12 s (bands at 53 k-points) on 4 vCPUs (AMD EPYC), summing to 34 s.", "Together these used 31 vCPU-minutes."]}}